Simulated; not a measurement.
{"title": "SnCl₃* + H* → SnCl₂* + HCl(g), at the two atoms of one dimer (Si–SnCl₃ and Si–H) on otherwise H-covered Si(001)-2×1", "sort": "elimination from an adsorbed fragment", "process": "epitaxy on Si from the vapour, or its doping, pretreatment or contamination", "equation": "SnCl₃* + H* → SnCl₂* + HCl(g)", "surface": "H-covered Si(001)-2×1: rows of dimers, eight to a cell. Each dangling bond bears H, except at the reacting site. The site is the two atoms of one dimer (Si and Si), of which the first bears SnCl₃ and the second H. In the equation, * marks a group on the surface.", "series": [{"series": "elimination from an adsorbed fragment, as the reaction changes (crystal: Si; face: (001)-2×1; cover of the other sites: H; site: the two atoms of one dimer)", "what_changes": "the reaction", "here": "SnCl₃* + H* → SnCl₂* + HCl(g), at the two atoms of one dimer (Si–SnCl₃ and Si–H)"}, {"series": "elimination from an adsorbed fragment, as the crystal changes (reaction: SnCl₃* + H* → SnCl₂* + HCl(g); face: (001)-2×1; cover of the other sites: H; site: the two atoms of one dimer)", "what_changes": "the crystal", "here": "Si, at the two atoms of one dimer (Si–SnCl₃ and Si–H)"}, {"series": "elimination from an adsorbed fragment, as the face changes (reaction: SnCl₃* + H* → SnCl₂* + HCl(g); crystal: Si; cover of the other sites: H)", "what_changes": "the face", "here": "(001)-2×1, at the two atoms of one dimer (Si–SnCl₃ and Si–H)"}, {"series": "elimination from an adsorbed fragment, as the site changes (reaction: SnCl₃* + H* → SnCl₂* + HCl(g); crystal: Si; face: (001)-2×1; cover of the other sites: H)", "what_changes": "the site", "here": "at the two atoms of one dimer (Si–SnCl₃ and Si–H)"}, {"series": "elimination from an adsorbed fragment, as the site's atoms change (reaction: SnCl₃* + H* → SnCl₂* + HCl(g); crystal: Si; face: (001)-2×1; cover of the other sites: H; site: the two atoms of one dimer)", "what_changes": "the site's atoms", "here": "at the two atoms of one dimer (Si–SnCl₃ and Si–H)"}], "method": {"slab": "The slab has 7 atomic layers, and was built at the bulk's r²SCAN+rVV10 lattice constants. Its lowest two layers are held, as is the underside's ending of H. The top's reconstruction and cover were chosen, and weren't tested against others. For this record DFT relaxed all but the 64 held atoms of the slab's 163 (SnSi₁₁₂H₄₇Cl₃), in a periodic cell of 15.37 by 15.37 Å at 90° (2.36 nm²) that is 25 Å high. Any DFT that went into making the slab beforehand, as for its lattice constants, was done in our DFT code, another plane-wave PAW code.", "dft": "Plane-wave PAW DFT in VASP 6.6.1, with a cutoff of 500 eV, the single k-point (0.25, 0.25), Gaussian smearing of 0.02 eV and a dipole correction. Each gas is one molecule in a box, at the same cutoff. The PAW datasets are VASP's Cl_h, H_GW, Si and Sn_d, whose projectors are applied in real space on slabs. Structures were converged on r²SCAN+rVV10's own forces, to 0.03 eV/Å unless a doubt says otherwise, by our optimiser, in which a learned potential only chooses the next point, or for some of this step's minima by a preconditioned L-BFGS on DFT's forces alone. Each energy is then a single point from a fresh start, with its total moment held at a whole number. Where a closed shell on a slab had orbitals that polarise easily, or a narrow gap, a start with opposed moments was tried too, and a triplet if that won, if the gap was narrow or, in r²SCAN+rVV10, if one atom had filled and empty levels close together. A molecule with a small gap was tried at other total moments. Other methods began from r²SCAN+rVV10's moments, and on a slab kept an open shell's total. The lowest state is given, and that search can miss a lower one. The values in HSE06-D3(BJ), rev-vdW-DF2 and RPBE are such single points on r²SCAN+rVV10's structures, and not those methods' own minima or saddles. RPBE has no dispersion term, so can put a state that dispersion binds, as it does a large adsorbed molecule, far too high. Short launches in RPBE start each run, seed its spins, and print the charges of r²SCAN+rVV10's orbitals, which they then hold still. Their energies and forces, of which VASP can warn, aren't used.", "search": "Paths were searched with the potential PET-MAD (PET-MAD-S 1.6, learned from r²SCAN without spin), with D3(BJ) added. From 6 choices of reacting atoms it relaxed 284 poses with the bonds half made, tried to climb from 7 of them to saddles, and drove the bonds from 30 other starts, and found 31 paths, repeats included. The choices were of these sorts: the group's Cl leaves with the other site's H; the group's Cl leaves with the other site's H, and its Sn atom bonds to that site. 2 of the lowest paths were then tried in DFT. The record gives one that runs downhill from the gas if there is one, and otherwise the lowest, preferring those without side reactions. Each saddle has a negative curvature in DFT, and was followed down on both sides. A lower path, or another reaction altogether, may exist.", "zero_point_terms": "They are harmonic, from the vibrations of 9 atoms at and around the reacting bonds, with all the others held. Each is for r²SCAN+rVV10's own states, and needn't suit a method whose value is between others. DFT's are from central differences of 0.03 Å, which soften the turning of an X–H, so that a free H₂'s or HF's reads up to about 200i cm⁻¹. "}, "known_errors": ["This sort of step hasn't been checked against measurements. Where 17 of our saddles' energies from the gas were set against experiments, mostly for small molecules on silicon and metals, r²SCAN+rVV10 was off by 0.38 eV on average (70% of their mean size), and too low in 16. On the same structures the error was 0.30 eV (55%) in rev-vdW-DF2, 0.28 eV (51%) in RPBE. These checks, and any counts of repeated searches, are from calculations in our DFT code, another code. On our DFT code's structures for 81 cases, VASP's barriers and energies differed from that code's by a mean 0.016 eV in r²SCAN+rVV10 (1.4% of their mean size), by 0.009 eV or less in HSE06-D3(BJ) and RPBE (under 1%), and by 0.031 eV in rev-vdW-DF2 (3%). In the 38 quickest of 64 cases that were repeated whole, r²SCAN+rVV10's values differed by a median 0.013 eV (1%). But three of those searches ended with another path or site, and had values up to fourfold, or 1.5 eV, apart.", "In 94 random steps of this kind, a second search with two to four times the tries found a path more than 0.1 eV lower, or one with no barrier, in 6, where barriers averaged 1.0 eV. Six slower ones hadn't ended, and neither search can find a mechanism that wasn't among its routes.", "In our DFT code, a finer k-mesh moved barriers and reaction energies by under 0.01 eV on average (under 1%), and by 0.17 eV at most.", "Energies are electronic ones, extrapolated to no smearing, with no zero-point, thermal or entropy terms and no spin–orbit coupling. They hold for this slab and coverage, and the slab's size wasn't varied for this case."], "doubts": ["Some of these results are doubtful; see the notes after them."], "reacting_bonds": {"site_and_mechanism": "the group's Cl leaves with the other site's H", "bonds_to_form": ["Cl161–H159"], "bonds_to_break": ["Sn160–Cl161", "Si12–H159"]}, "outcome": "One saddle was found on the path.", "values": [{"quantity": "barrier", "definition": "The energy of the saddle less that of the surface before the step.", "eV": {"r²SCAN+rVV10": 2.57, "HSE06-D3(BJ)": 2.69, "rev-vdW-DF2": 2.25, "RPBE": 2.37}, "agreement": "The slab's 3 methods with dispersion span 0.44 eV, or 17% of r²SCAN+rVV10's value.", "zero_point_term_to_add_eV": {"r²SCAN+rVV10": -0.15}}, {"quantity": "reverse barrier", "definition": "The energy of the saddle less that of the path's end.", "eV": {"r²SCAN+rVV10": 0.28, "HSE06-D3(BJ)": 0.46, "rev-vdW-DF2": 0.19, "RPBE": 0.21}, "agreement": "The slab's 3 methods with dispersion span 0.27 eV, or 96% of r²SCAN+rVV10's value.", "zero_point_term_to_add_eV": {"r²SCAN+rVV10": -0.08}}, {"quantity": "reaction energy", "definition": "The energy of the products apart less that of the surface before the step. It's negative where the step releases energy. The surface after was relaxed from this path's end, and may not be in its lowest form.", "eV": {"r²SCAN+rVV10": 2.29, "HSE06-D3(BJ)": 2.24, "rev-vdW-DF2": 1.9, "RPBE": 1.9}, "agreement": "The slab's 3 methods with dispersion agree on the sign, and span 0.39 eV, or 17% of r²SCAN+rVV10's value. RPBE, without dispersion, has the same sign as r²SCAN+rVV10.", "zero_point_term_to_add_eV": {"r²SCAN+rVV10": -0.07}}, {"quantity": "reaction energy to the lowest product found"}, {"quantity": "reaction energy before anything leaves", "definition": "The energy of the path's end less that of the surface before the step.", "eV": {"r²SCAN+rVV10": 2.29, "HSE06-D3(BJ)": 2.23, "rev-vdW-DF2": 2.06, "RPBE": 2.16}, "agreement": "The slab's 3 methods with dispersion agree on the sign, and span 0.23 eV, or 10% of r²SCAN+rVV10's value. RPBE, without dispersion, has the same sign as r²SCAN+rVV10.", "zero_point_term_to_add_eV": {"r²SCAN+rVV10": -0.06}}, {"quantity": "desorption energy of what leaves", "definition": "The energy of the products apart less that of the path's end. It includes the surface's relaxation afterwards, and no barrier to it was searched for.", "eV": {"r²SCAN+rVV10": 0.0, "HSE06-D3(BJ)": 0.01, "rev-vdW-DF2": -0.15, "RPBE": -0.26}, "agreement": "The slab's 3 methods with dispersion lie on both sides of zero, and span 0.16 eV.", "zero_point_term_to_add_eV": {"r²SCAN+rVV10": -0.01}}], "rate_constants": {"about": "log₁₀ of rates in s⁻¹ over one saddle at one site, by harmonic transition-state theory. Each takes its method's energies, and r²SCAN+rVV10's quantum vibrations of the atoms that the zero-point terms cover, with those under 50 cm⁻¹ raised to that. The spread is that of the methods with dispersion. It isn't the whole error, since tunnelling, other paths, anharmonic motion and the other atoms' entropy are left out. None is given where a barrier is too low for the theory, or from a molecule that the method binds by under 3kT. They haven't been checked against measurements, and aren't rates of growth or etching.", "tables": [{"of": "From the surface before the step over the saddle.", "rates": [{"celsius": 400, "log10_per_second": {"r²SCAN+rVV10": -4.3, "HSE06-D3(BJ)": -5.2, "rev-vdW-DF2": -1.9, "RPBE": -2.8}, "spread_in_decades": 3.3}, {"celsius": 600, "log10_per_second": {"r²SCAN+rVV10": -0.1, "HSE06-D3(BJ)": -0.7, "rev-vdW-DF2": 1.8, "RPBE": 1.1}, "spread_in_decades": 2.5}, {"celsius": 800, "log10_per_second": {"r²SCAN+rVV10": 2.6, "HSE06-D3(BJ)": 2.1, "rev-vdW-DF2": 4.1, "RPBE": 3.6}, "spread_in_decades": 2.0}, {"celsius": 1000, "log10_per_second": {"r²SCAN+rVV10": 4.5, "HSE06-D3(BJ)": 4.0, "rev-vdW-DF2": 5.8, "RPBE": 5.3}, "spread_in_decades": 1.8}]}]}, "notes": ["HSE06-D3(BJ)'s values, and any that build on them, are less sure for the saddle, where r²SCAN+rVV10's gap is under 0.3 eV, since exact exchange on so few k-points can open a false gap.", "HSE06-D3(BJ)'s exact exchange is on VASP's coarser grid (PRECFOCK = Fast). "], "states": {"about": "All of these are r²SCAN+rVV10's, unless a key names another method. An atom's number is its place in the cell, and a bonded neighbour is any atom within about 1.3 times the sum of the covalent radii, which at a saddle can be a mere contact. Energies count from the surface before the step, with any arriving gas far away. An imaginary wavenumber is from DFT's curvature along a direction that the optimiser's model gave, so its size is roughly a lower limit. Stiff vibrations are the harmonic ones above 1300 cm⁻¹, of the atoms around the reacting bonds alone. An atom's moment is that within its Voronoi cell. A slab's gap and edges are those of the whole thin slab at its k-points, surface states and underside included, so they aren't the material's own. Those points omit Γ, so they can overstate even the slab's gap, and serve only to compare states. Where a molecule has no bound empty level, its LUMO is a state of its box. The dipole is the whole cell's, and is positive where its positive end is on top. Bader's charges are left out where their basins were doubtful, and on a slab with covalent bonds between like atoms, where their signs can mislead. Hirshfeld's are on another scale, and are usually several times smaller. ", "in_order": [{"state": "the surface before the step", "is": "a minimum", "energy_eV": 0.0, "lengths_Å": {"Cl161–H159": 5.86, "Sn160–Cl161": 2.35, "Si12–H159": 1.49}, "stiff_vibrations_per_cm": [2168], "bonded_neighbours_Å": {"Si12": "H159 1.49, Si28 2.36, Si24 2.36, Si11 2.40", "H159": "Si12 1.49", "Sn160": "Cl162 2.33, Cl161 2.35, Cl163 2.35, Si11 2.58", "Cl161": "Sn160 2.35"}, "hirshfeld_charges_e": {"Si12": 0.08, "H159": -0.06, "Sn160": 0.43, "Cl161": -0.16}, "gap_eV": {"r²SCAN+rVV10": 1.95, "HSE06-D3(BJ)": 2.39}, "band_edges_from_the_vacuum_eV": {"r²SCAN+rVV10": {"highest_filled": -5.82, "lowest_empty": -3.87}, "HSE06-D3(BJ)": {"highest_filled": -6.08, "lowest_empty": -3.7}}, "dipole_e_Å": -0.37}, {"state": "the path's start", "is": "a minimum", "energy_eV": 0.0, "lengths_Å": {"Cl161–H159": 3.74, "Sn160–Cl161": 2.33, "Si12–H159": 1.49}}, {"state": "the saddle", "is": "a saddle", "energy_eV": 2.57, "lengths_Å": {"Cl161–H159": 1.59, "Sn160–Cl161": 3.08, "Si12–H159": 1.73}, "angles_deg": {"Sn160–Cl161–H159": 95, "Si12–H159–Cl161": 156}, "imaginary_wavenumber_per_cm": 1279, "bonded_neighbours_Å": {"Si12": "H159 1.73, Si28 2.34, Si24 2.34, Si11 2.42", "H159": "Cl161 1.59, Si12 1.73", "Sn160": "Cl162 2.41, Cl163 2.41, Si11 2.65", "Cl161": "H159 1.59"}, "hirshfeld_charges_e": {"Si12": 0.05, "H159": -0.02, "Sn160": 0.37, "Cl161": -0.16}, "moments_muB": {"cell": 0.0, "Sn160": -0.41, "Si12": 0.18, "Cl161": 0.18, "H159": 0.14}, "gap_eV": {"r²SCAN+rVV10": 0.25, "HSE06-D3(BJ)": 0.58}, "dipole_e_Å": -0.4}, {"state": "the path's end", "is": "a minimum", "energy_eV": 2.29, "lengths_Å": {"Cl161–H159": 1.32, "Sn160–Cl161": 4.17, "Si12–H159": 2.26}, "stiff_vibrations_per_cm": [2307], "bonded_neighbours_Å": {"Si12": "Si24 2.33, Si28 2.33, Si11 2.35", "H159": "Cl161 1.32", "Sn160": "Cl162 2.41, Cl163 2.41, Si11 2.71", "Cl161": "H159 1.32"}, "hirshfeld_charges_e": {"Si12": 0.03, "H159": 0.03, "Sn160": 0.34, "Cl161": -0.13}, "moments_muB": {"cell": 0.0, "Si12": 0.4, "Sn160": -0.4, "Si11": -0.21, "H159": 0.16}, "gap_eV": {"r²SCAN+rVV10": 0.61, "HSE06-D3(BJ)": 0.94}, "dipole_e_Å": -0.19}, {"state": "the surface after the step", "is": "a minimum", "bonded_neighbours_Å": {"Si12": "Si28 2.31, Si24 2.31, Si11 2.33", "Sn160": "Cl163 2.47, Cl162 2.47, Si11 2.76"}, "hirshfeld_charges_e": {"Si12": 0.12, "Sn160": 0.26}, "gap_eV": {"r²SCAN+rVV10": 0.98, "HSE06-D3(BJ)": 1.37}, "band_edges_from_the_vacuum_eV": {"r²SCAN+rVV10": {"highest_filled": -5.48, "lowest_empty": -4.5}, "HSE06-D3(BJ)": {"highest_filled": -5.69, "lowest_empty": -4.32}}, "dipole_e_Å": -0.08}, {"state": "the leaving gas", "is": "a molecule of HCl", "lengths_Å": {"Cl161–H159": 1.28}, "stiff_vibrations_per_cm": [2973], "bonded_neighbours_Å": {"H159": "Cl161 1.28", "Cl161": "H159 1.28"}, "hirshfeld_charges_e": {"H159": 0.11, "Cl161": -0.11}, "homo_lumo_gap_eV": {"r²SCAN+rVV10": 7.79, "HSE06-D3(BJ)": 8.31}}]}, "structures": {"about": "Positions in Å of the reacting groups and the atoms that hold them, with the vacuum along +z. The slab is periodic in its plane, so two bonded atoms may be printed a cell apart. The minima and saddles are r²SCAN+rVV10's.", "the path's start": "Si11 8.44 7.69 14.87; Si12 10.84 7.69 14.97; Si24 11.43 5.76 13.75; Si28 11.42 9.62 13.75; H159 11.31 7.69 16.38; Sn160 7.31 7.66 17.18; Cl161 8.70 7.55 19.05; Cl162 5.90 9.50 17.55; Cl163 5.83 5.84 17.42", "the saddle": "Si11 8.40 7.68 14.86; Si12 10.82 7.69 14.90; Si24 11.45 5.75 13.75; Si28 11.44 9.63 13.74; H159 10.91 7.84 16.62; Sn160 7.40 7.71 17.31; Cl161 10.35 8.10 18.08; Cl162 5.85 9.56 17.22; Cl163 5.84 5.87 17.30", "the path's end": "Si11 8.45 7.69 14.86; Si12 10.80 7.69 14.81; Si24 11.44 5.72 13.73; Si28 11.44 9.65 13.73; H159 11.26 7.92 17.01; Sn160 7.33 7.70 17.32; Cl161 11.36 8.13 18.31; Cl162 5.78 9.52 16.99; Cl163 5.79 5.87 17.03"}, "notes_on_the_results": {"doubts": ["On this path the group's Sn atom doesn't bond to the site that has lost its H. So the path's reaction energy, and any reverse barrier, are those of a form that lies well above the lowest product.", "In at least one state a bare dimer is flat, with opposed spins, where the clean face's are buckled. "]}, "run_times": ["relaxations with the learned potential PET-MAD and D3(BJ) (163 atoms): 41 s on 8 vCPUs (AMD EPYC).", "search for the step's paths with the learned potential PET-MAD and D3(BJ), 2 runs (163 atoms): 3,411 to 3,486 s each on 16 vCPUs (AMD EPYC).", "r²SCAN+rVV10 relaxation in VASP, with the learned potential PET-MAD choosing the steps, 2 runs (161 to 163 atoms): 1,152 to 3,957 s each on 32 vCPUs (AMD EPYC, Intel Xeon).", "r²SCAN+rVV10 single point in VASP, after a rough start in RPBE, 8 runs (161 to 163 atoms): 680 to 2,695 s each on 32 vCPUs (AMD EPYC, Intel Xeon).", "r²SCAN+rVV10 search for saddles and their ends in VASP, with the learned potential PET-MAD choosing the steps, 2 runs (163 atoms): 50,665 to 87,290 s each on 32 vCPUs (AMD EPYC).", "search for the lowest product with the learned potential PET-MAD and D3(BJ) (163 atoms): 408 s on 16 vCPUs (AMD EPYC).", "r²SCAN+rVV10 relaxation of a molecule in VASP, with the learned potential PET-MAD choosing the steps (2 atoms): 73 s on 8 vCPUs (AMD EPYC).", "r²SCAN+rVV10 single point of a molecule in VASP, after a rough start in RPBE, 2 runs (2 atoms): 93 to 200 s each on 8 vCPUs (AMD EPYC).", "rev-vdW-DF2 single point of a molecule in VASP, after a rough start in RPBE, 2 runs (2 atoms): 29 to 32 s each on 8 vCPUs (AMD EPYC).", "RPBE single point of a molecule in VASP, after a rough start in RPBE, 2 runs (2 atoms): 16 to 18 s each on 8 vCPUs (AMD EPYC).", "HSE06-D3(BJ) single point of a molecule in VASP, after a rough start in RPBE, 2 runs (2 atoms): 19 to 24 s each on 8 vCPUs (AMD EPYC, Intel Xeon).", "rev-vdW-DF2 single point in VASP, after a rough start in RPBE, 5 runs (161 to 163 atoms): 377 to 1,333 s each on 16 vCPUs (AMD EPYC, Intel Xeon).", "RPBE single point in VASP, after a rough start in RPBE, 5 runs (161 to 163 atoms): 241 to 786 s each on 16 vCPUs (AMD EPYC, Intel Xeon).", "HSE06-D3(BJ) single point in VASP, after a rough start in RPBE, 5 runs (161 to 163 atoms): 1,620 to 11,732 s each on 32 vCPUs (AMD EPYC).", "r²SCAN+rVV10 force constants by finite differences in VASP, 5 runs (161 to 163 atoms): 5,916 to 18,820 s each on 32 vCPUs (AMD EPYC, Intel Xeon).", "r²SCAN+rVV10 force constants by finite differences in VASP, 2 runs (2 atoms): 229 to 349 s each on 8 vCPUs (AMD EPYC, Intel Xeon).", "r²SCAN+rVV10 relaxation in VASP, by a preconditioned L-BFGS, 2 runs (161 atoms): 5,452 to 8,022 s each on 32 vCPUs (AMD EPYC, Intel Xeon).", "r²SCAN+rVV10 relaxation of a molecule in VASP, by a preconditioned L-BFGS (2 atoms): 79 s on 8 vCPUs (AMD EPYC)."]}